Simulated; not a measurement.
{"formula": "WMoCr4", "space_group": "F-43m", "property": "orbital make-up of the electronic states", "method": {"name": "r²SCAN, with Löwdin's projections of the states", "program": "our DFT code", "known_error": "In our tests on 61 crystals, our DFT code and VASP agreed within 0.05 eV on a centre and 1 point on a share nine times in ten, but another choice of orbitals often changes a share by 10 to 60% of itself, and typically moves a centre by 0.1 eV, or by 0.3 for an early metal's d and 0.7 for a metal's p."}, "notes": ["Our DFT code projects the states on free atoms' orbitals, made orthogonal by Löwdin's method, and our own script averages over energy, so counts and shares are approximate.", "A shell's centre is the mean energy of the middle 80% of its filled states, over all its element's atoms, and its marks are the means around their 10% and 90% points. Its count includes its share of the bonds, so a formally empty shell has one too.", "Energies are from the Fermi level, and states are counted down to −17 eV. A shell may have gaps between its marks, so its centre is a mean and needn't be a level. Weight in a distant band can pull a mark far out, and the centre too.", "Densities of states are of both spins, and are converged to about 5%, except beside narrow peaks and in dips. Those at the Fermi level are averaged over about 0.1 eV, so beside a steep edge they take in its tail.", "The rest of the states lies in shells that aren't named, such as most elements' outer s, or in no orbital, as between the atoms. Most metals' empty p shells aren't projected on, so their neighbours' counts and shares take in part of that weight.", "These states are calculated without spin–orbit coupling, which would split W 5d.", "The remaining notes are on the crystal's structure and ground state.", "r²SCAN puts the magnetic metals Cr, Fe and Co too low in energy beside many of their compounds, so one that has been made can seem unstable, most of all where that element is among its competing phases."], "structure": {"cell": {"a": 6.767}, "sites": [["W", "4a", 0, 0, 0], ["Mo", "4c", 0.25, 0.25, 0.25], ["Cr", "16e", 0.6251, 0.6251, 0.6251]], "relaxed_in": "r²SCAN", "starting_structure": "a calculated one from the Alexandria database"}, "values": {"filled_shells": {"W 5d": {"electrons_per_atom": 4.9, "centre_eV": -2.67, "lower_mark_eV": -4.5, "upper_mark_eV": -0.6}, "Mo 4d": {"electrons_per_atom": 5.2, "centre_eV": -2.64, "lower_mark_eV": -4.6, "upper_mark_eV": -0.6}, "Cr 3d": {"electrons_per_atom": 5.2, "centre_eV": -2.27, "lower_mark_eV": -4.3, "upper_mark_eV": -0.5}}, "states_at_the_fermi_level_per_eV_per_atom": 1.35, "mean_states_per_eV_per_atom_in_ranges_from_the_fermi_level": {"−1.5 to 0 eV": 0.9, "−0.3 to 0 eV": 1.46, "0 to 0.3 eV": 1.18, "0 to 1.5 eV": 1.15}, "shares_at_the_fermi_level_percent": {"Cr 3d": 57, "Mo 4d": 20, "W 5d": 18, "the rest": 6}, "states_at_the_fermi_level_per_eV_per_atom_of_its_element": {"W 5d": 1.43, "Mo 4d": 1.61, "Cr 3d": 1.15}}, "ground_state": {"method": "r²SCAN", "program": "our DFT code", "energy_above_hull_meV_per_atom": 289, "magnetic_order": "none"}, "notes_on_the_results": {"notes": ["Within 1.5 eV of the Fermi level the density of states, per eV and atom and averaged over about 0.1 eV, is highest (2.03) at +1.30 eV. Within 1.5 eV of the Fermi level it is lowest (0.36) at −1.00 eV."]}, "run_times": {"this_property": ["Our DFT code, r²SCAN single point with density of states (6 atoms, 9×9×9 k-mesh, 17×17×17 k-mesh for the density of states): 37 s on 4 vCPUs (Intel Xeon)."]}}